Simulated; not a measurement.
{"formula": "HfZrPt", "space_group": "P4/mmm", "property": "orbital make-up of the electronic states", "method": {"name": "r²SCAN, with Löwdin's projections of the states", "program": "our DFT code", "known_error": "In our tests on 61 crystals, our DFT code and VASP agreed within 0.05 eV on a centre and 1 point on a share nine times in ten, but another choice of orbitals often changes a share by 10 to 60% of itself, and typically moves a centre by 0.1 eV, or by 0.3 for an early metal's d and 0.7 for a metal's p."}, "notes": ["Our DFT code projects the states on free atoms' orbitals, made orthogonal by Löwdin's method, and our own script averages over energy, so counts and shares are approximate.", "A shell's centre is the mean energy of the middle 80% of its filled states, over all its element's atoms, and its marks are the means around their 10% and 90% points. Its count includes its share of the bonds, so a formally empty shell has one too.", "Energies are from the Fermi level, and states are counted down to −12 eV, or −17 for Hf 5d and Zr 4d. A shell may have gaps between its marks, so its centre is a mean and needn't be a level. Weight in a distant band can pull a mark far out, and the centre too.", "Densities of states are of both spins, and are converged to about 5%, except beside narrow peaks and in dips. Those at the Fermi level are averaged over about 0.1 eV, so beside a steep edge they take in its tail.", "The rest of the states lies in shells that aren't named, such as most elements' outer s, or in no orbital, as between the atoms. Most metals' empty p shells aren't projected on, so their neighbours' counts and shares take in part of that weight.", "These states are calculated without spin–orbit coupling, which would split Hf 5d and Pt 5d."], "caution": "The crystal's structure or ground state is in some doubt; see the notes after the results.", "values": {"filled_shells": {"Hf 5d": {"electrons_per_atom": 3.0, "centre_eV": -2.15, "lower_mark_eV": -5.1, "upper_mark_eV": -0.5}, "Zr 4d": {"electrons_per_atom": 3.1, "centre_eV": -2.0, "lower_mark_eV": -4.8, "upper_mark_eV": -0.5}, "Pt 5d": {"electrons_per_atom": 8.9, "centre_eV": -4.08, "lower_mark_eV": -5.1, "upper_mark_eV": -2.2}}, "states_at_the_fermi_level_per_eV_per_atom": 0.46, "mean_states_per_eV_per_atom_in_ranges_from_the_fermi_level": {"−1.5 to 0 eV": 0.91, "−0.3 to 0 eV": 0.55, "0 to 0.3 eV": 0.45, "0 to 1.5 eV": 0.86}, "shares_at_the_fermi_level_percent": {"Zr 4d": 34, "Hf 5d": 31, "Pt 5d": 14, "the rest": 21}, "states_at_the_fermi_level_per_eV_per_atom_of_its_element": {"Hf 5d": 0.42, "Zr 4d": 0.47, "Pt 5d": 0.19}}, "structure": {"cell": {"a": 3.341, "c": 10.529}, "sites": [["Hf", "2g", 0, 0, 0.3455], ["Zr", "2h", 0.5, 0.5, 0.1584], ["Pt", "1a", 0, 0, 0], ["Pt", "1d", 0.5, 0.5, 0.5]], "relaxed_in": "r²SCAN", "starting_structure": "a calculated one from the Open Quantum Materials Database"}, "ground_state": {"method": "r²SCAN", "program": "our DFT code", "energy_above_hull_meV_per_atom": 50, "magnetic_order": "none"}, "notes_on_the_results": {"notes": ["Within 1.5 eV of the Fermi level the density of states, per eV and atom and averaged over about 0.1 eV, is highest (2.16) at −0.95 eV. It stays above half of that from −1.13 to −0.73 eV. Within 1.5 eV of the Fermi level it is lowest (0.41) at −1.30 eV.", "The remaining notes are on the crystal's structure and ground state.", "The crystal lies 50 meV per atom above another structure of this formula, one built by analogy with a form of HfZrP, in space group Pnma."]}, "run_times": {"this_property": ["Our DFT code, r²SCAN single point with density of states (6 atoms, 484 k-points, 2,800-point k-mesh for the density of states): 55 s on 4 vCPUs (Intel Xeon)."]}}